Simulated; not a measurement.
{"formula": "BaSn3O4", "space_group": "P-62c", "property": "Seebeck coefficient against doping and temperature", "of": {"carriers": "holes"}, "method": {"name": "Boltzmann equation at a constant relaxation time, on HSE06's bands with spin–orbit coupling, as our own script fitted them to its levels and r²SCAN's", "program": "The DFT code and BoltzTraP2 26.3.1"}, "notes": ["BoltzTraP2 interpolated the bands from 64 k-points that symmetry leaves distinct, and misses further points near the edges by about 2 meV.", "Each mass is that of one parabolic band with as many holes and the same conductivity or Seebeck coefficient.", "The values without an axis are for grains of all orientations side by side.", "While one sign of carrier conducts, the coefficient depends on how the relaxation time changes with energy, and not on its length. The second set of values has scattering in proportion to the density of states, which in doped crystals missed measurements by more, nearly always falling short, and sometimes had the wrong sign.", "The highest power factor is sought among the dopings of 10¹⁷ to 10²¹ per cm³ that give the coefficient the carriers' own sign, and leave the Fermi level within 0.5 eV of the gap.", "Doping only moves the Fermi level in the static crystal's bands, which is crude at 10²¹ per cm³. Phonon drag and polarons are left out, and whether the crystal can be so doped or so heated isn't calculated.", "The remaining notes are on the crystal's structure and ground state.", "The gap in r²SCAN is typically 20 to 30% too narrow, by our tests."], "caution": "Some of these results are doubtful; see the notes after them.", "structure": {"cell": {"a": 7.706, "c": 6.069}, "sites": [["Ba", "2c", "1/3", "2/3", 0.25], ["Sn", "6h", 0.3464, 0.162, 0.25], ["O", "2d", "2/3", "1/3", 0.25], ["O", "6g", 0.3832, 0, 0]], "relaxed_in": "r²SCAN", "starting_structure": "a calculated one, made by putting other elements into a structure from the Materials Project or the Crystallography Open Database and relaxing it with the learned potential PET-OMat"}, "values": {"net_doping_per_cm3": [1e+18, 1e+19, 1e+20, 1e+21], "seebeck_coefficient_microvolt_per_K": {"300 K": [562, 365, 176, 46], "600 K": [645, 447, 252, 86], "900 K": [693, 495, 298, 116]}, "seebeck_coefficient_with_scattering_by_density_of_states_microvolt_per_K": {"300 K": [511, 316, 138, 12], "600 K": [594, 397, 203, 35], "900 K": [639, 441, 244, 61]}, "seebeck_coefficient_by_axis_microvolt_per_K": {"a": {"300 K": [562, 364, 174, 41], "600 K": [641, 442, 247, 75], "900 K": [682, 484, 287, 100]}, "c": {"300 K": [564, 367, 179, 54], "600 K": [655, 457, 263, 104], "900 K": [711, 513, 317, 141]}}, "conductivity_over_relaxation_time_1e18_per_ohm_m_s": {"300 K": [0.026, 0.26, 2.6, 23], "600 K": [0.025, 0.25, 2.5, 21], "900 K": [0.022, 0.22, 2.1, 18]}, "conductivity_over_relaxation_time_by_axis_1e18_per_ohm_m_s": {"a": {"300 K": [0.026, 0.26, 2.6, 22], "600 K": [0.025, 0.25, 2.4, 19], "900 K": [0.021, 0.21, 2.0, 16]}, "c": {"300 K": [0.025, 0.25, 2.6, 24], "600 K": [0.025, 0.25, 2.5, 23], "900 K": [0.024, 0.24, 2.4, 22]}}, "fermi_level_below_the_valence_band_top_eV": {"300 K": [-0.1, -0.04, 0.03, 0.21], "600 K": [-0.26, -0.14, -0.01, 0.19], "900 K": [-0.44, -0.26, -0.08, 0.16]}, "conductivity_mass_in_electron_masses": {"300 K": [1.1, 1.1, 1.1, 1.2], "600 K": [1.1, 1.1, 1.1, 1.4], "900 K": [1.3, 1.3, 1.3, 1.6]}, "seebeck_mass_in_electron_masses": {"300 K": [1.7, 1.7, 1.7, 1.5], "600 K": [1.6, 1.6, 1.6, 1.5], "900 K": [1.6, 1.6, 1.6, 1.4]}, "highest_power_factor_over_relaxation_time_1e10_W_per_m_K2_s": {"300 K": 8.4, "600 K": 20, "900 K": 28}, "doping_at_that_power_factor_per_cm3": {"300 K": 2e+20, "600 K": 3e+20, "900 K": 5e+20}, "seebeck_coefficient_at_that_power_factor_microvolt_per_K": {"300 K": 142, "600 K": 156, "900 K": 170}, "gap_of_these_bands_eV": 2.56}, "ground_state": {"method": "r²SCAN", "program": "dft", "energy_above_hull_meV_per_atom": 33, "magnetic_order": "none"}, "notes_on_the_results": {"notes": ["The bands are r²SCAN's, corrected by a fit to HSE06's own levels at 36 k-points. Near the edges the fit misses a point that is left out of it by about 1 meV, on average.", "The bands have a gap of 2.56 eV, against a gap of 2.17 eV in r²SCAN with spin–orbit coupling.", "Within 0.3 eV of their top, the valence bands have maxima at Γ (one valley, shared by 2 bands)."], "on_the_method": {"known_error": "In our only tests with gaps over 1 eV in r²SCAN, on three oxides and TiCoSb, whose gaps reach 2.2 eV, it fell short of all 14 measured coefficients, typically by a third."}}, "run_times": {"this_property": ["r²SCAN+SOC single point with band energies, 4 runs (16 atoms, 36 k-points): from 22 s (bands at 6 k-points) to 61 s (bands at 50 k-points) on 16 vCPUs (AMD EPYC), summing to 2.5 min.", "Gaussian-process model of a hybrid's correction to the bands, 3 runs: 1 s each on 4 vCPUs (AMD EPYC), summing to 3 s.", "HSE06+SOC single point with band energies, 4 runs (16 atoms, 3×3×3 k-mesh, light settings): from 2.7 min (bands at 6 k-points) to 5.3 min (bands at 9 k-points) on 32 vCPUs (AMD EPYC), summing to 15 min.", "BoltzTraP2, band interpolation and Boltzmann transport (16 atoms, 16 bands, 64 irreducible k-points): 4 s on 4 vCPUs (AMD EPYC).", "BoltzTraP2, band interpolation and search for valleys (16 atoms, 16 bands, 64 irreducible k-points): 2 s on 4 vCPUs (AMD EPYC).", "Together these used 8.5 vCPU-hours."]}}